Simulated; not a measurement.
{"formula": "Ga4Sb3As", "space_group": "P-43m", "property": "Seebeck coefficient against doping and temperature", "of": {"carriers": "electrons"}, "method": {"name": "Boltzmann equation at a constant relaxation time, on HSE06's bands with spin–orbit coupling, as our own script fitted them to its levels and r²SCAN's", "program": "The DFT code and BoltzTraP2 26.3.1", "known_error": "In our tests on five undoped semimetals at 300 K, it had the wrong sign in two, and missed the measured coefficients by 8 to 79 μV/K, while it gave another, Fe₂VAl, a false gap of about 1 eV. In later tests with the DFT code on ScAs and WSi₂, whose bands overlap by over 1 eV, it had the right signs, and missed their small coefficients by up to 7 μV/K. In our tests on 16 doped crystals with gaps under 1 eV in r²SCAN, it missed 66 measured coefficients by 20 μV/K in the median, and nine in ten by under 70."}, "notes": ["BoltzTraP2 interpolated the bands from 91 k-points that symmetry leaves distinct, and misses further points near the edges by about 1 meV.", "The undoped values hang on the gap, and the coefficient above all on the assumption that electrons and holes have the same relaxation time. At 300 K they hold only for a perfect crystal, since a real one's defects can outnumber so few carriers.", "Each mass is that of one parabolic band with as many electrons and the same conductivity or Seebeck coefficient. Those are of the electrons alone, and count the undoped crystal's own among them.", "While one sign of carrier conducts, the coefficient depends on how the relaxation time changes with energy, and not on its length. The second set of values has scattering in proportion to the density of states, which in doped crystals missed measurements by more, nearly always falling short, and sometimes had the wrong sign.", "Doping only moves the Fermi level in the static crystal's bands, which is crude at 10²¹ per cm³. Phonon drag and polarons are left out, and whether the crystal can be so doped or so heated isn't calculated.", "The remaining notes are on the crystal's structure and ground state.", "With spin–orbit coupling a gap in r²SCAN+rVV10 is usually too narrow, so it needn't be nearer the real one than the gap without."], "caution": "Some of these results are doubtful; see the notes after them.", "structure": {"cell": {"a": 5.993}, "sites": [["Ga", "4e", 0.241, 0.241, 0.241], ["Sb", "3c", 0, 0.5, 0.5], ["As", "1a", 0, 0, 0]], "relaxed_in": "r²SCAN+rVV10", "starting_structure": "an ordered model of a disordered alloy, made by putting other elements into a structure from the Materials Project or the Crystallography Open Database and relaxing it with the learned potential PET-OMat"}, "values": {"net_doping_per_cm3": [1e+18, 1e+19, 1e+20, 1e+21], "seebeck_coefficient_microvolt_per_K": {"300 K": [-246, -89, -31, null], "600 K": [-205, -158, -62, null], "900 K": [-85, -181, -94, null]}, "seebeck_coefficient_with_scattering_by_density_of_states_microvolt_per_K": {"300 K": [-197, -53, -5, null], "600 K": [-235, -104, -12, null], "900 K": [-180, -136, -23, null]}, "conductivity_over_relaxation_time_1e18_per_ohm_m_s": {"300 K": [0.19, 1.7, 13, null], "600 K": [0.27, 1.6, 13, null], "900 K": [0.83, 1.7, 12, null]}, "undoped_seebeck_coefficient_microvolt_per_K": {"300 K": -142, "600 K": -73, "900 K": -50}, "undoped_seebeck_coefficient_with_scattering_by_density_of_states_microvolt_per_K": {"300 K": -424, "600 K": -244, "900 K": -180}, "undoped_conductivity_over_relaxation_time_1e18_per_ohm_m_s": {"300 K": 0.0056, "600 K": 0.19, "900 K": 0.79}, "undoped_carriers_of_each_sign_per_cm3": {"300 K": 1.9e+16, "600 K": 7.4e+17, "900 K": 3.3e+18}, "fermi_level_above_the_conduction_band_bottom_eV": {"300 K": [0.0, 0.11, 0.41, null], "600 K": [-0.05, 0.08, 0.4, null], "900 K": [-0.05, 0.05, 0.38, null]}, "conductivity_mass_in_electron_masses": {"300 K": [0.15, 0.16, 0.22, null], "600 K": [0.16, 0.17, 0.22, null], "900 K": [0.18, 0.18, 0.23, null]}, "seebeck_mass_in_electron_masses": {"300 K": [0.14, 0.15, 0.22, null], "600 K": [0.15, 0.16, 0.23, null], "900 K": [0.17, 0.17, 0.24, null]}, "highest_power_factor_over_relaxation_time_1e10_W_per_m_K2_s": {"300 K": 1.5, "600 K": 5.3, "900 K": 13}, "doping_at_that_power_factor_per_cm3": {"300 K": 5e+18, "600 K": 2e+20, "900 K": 2e+20}, "seebeck_coefficient_at_that_power_factor_microvolt_per_K": {"300 K": -133, "600 K": -53, "900 K": -80}, "with_a_coefficient_of_at_least_100_microvolt_per_K": {"highest_power_factor_over_relaxation_time_1e10_W_per_m_K2_s": {"600 K": 4.4, "900 K": 11}, "doping_at_that_power_factor_per_cm3": {"600 K": 3e+19, "900 K": 8e+19}, "seebeck_coefficient_at_that_power_factor_microvolt_per_K": {"600 K": -101, "900 K": -100}}, "gap_of_these_bands_eV": 0.27}, "ground_state": {"method": "r²SCAN+rVV10", "program": "dft", "energy_above_hull_meV_per_atom": 24, "magnetic_order": "none"}, "notes_on_the_results": {"notes": ["The bands are r²SCAN's, corrected by a fit to HSE06's own levels at 34 k-points. Near the edges the fit misses a point that is left out of it by about 2 meV, on average.", "The bands have a gap of 0.27 eV, against an overlap of 0.05 eV in r²SCAN with spin–orbit coupling. HSE06 was made self-consistent on a thin k-mesh, which can widen a narrow gap by about 0.05 eV.", "Within 0.3 eV of their bottom, the conduction bands have minima at R (one valley) and at Γ (one valley, 0.25 eV higher). Valleys with a barrier of under 15 meV between them count as one.", "The undoped crystal's own electrons and holes change the coefficient by 10 μV/K or more up to 10¹⁸ per cm³ at 600 K and up to 10¹⁹ at 900 K, and the second set's often at heavier doping and lower temperature too. Those values hang on the gap, and on giving electrons and holes the same relaxation time.", "A null Seebeck coefficient at one doping is where the Fermi level would lie over 0.5 eV beyond the gap, which wasn't calculated.", "The highest power factor is sought among the dopings of 10¹⁷ to 10²¹ per cm³ that give the coefficient the carriers' own sign, and leave the Fermi level within 0.5 eV of the gap. At 600 and 900 K it is still rising at one of those limits. At 600 and 900 K its coefficient is under 100 μV/K in size, so the carriers' own conduction of heat would leave a poor thermoelectric.", "The remaining notes are on the crystal's structure and ground state.", "In r²SCAN+rVV10, a gap as narrow as this crystal's is often half the real one, or less."]}, "run_times": {"this_property": ["r²SCAN single point, 2 runs (8 atoms): 6 s (54 k-points) and 9 s (256 k-points) on 4 vCPUs (AMD EPYC).", "r²SCAN single point with band energies, 3 runs (8 atoms, 108 k-points): from 7 s (bands at 3 k-points) to 15 s (bands at 51 k-points) on 4 vCPUs (AMD EPYC), summing to 31 s.", "r²SCAN+SOC single point with band energies, 4 runs (8 atoms, 5×5×5 k-mesh): from 12 s (bands at 19 k-points) to 21 s (bands at 54 k-points) on 16 vCPUs (AMD EPYC), summing to 68 s.", "r²SCAN+SOC single point with band energies (8 atoms, 5×5×5 k-mesh, bands at 4 k-points): 14 s on 4 vCPUs (AMD EPYC).", "Gaussian-process model of a hybrid's correction to the bands, 3 runs: 1 to 2 s each on 4 vCPUs (AMD EPYC), summing to 5 s.", "HSE06+SOC single point with band energies, 2 runs (8 atoms, 3×3×3 k-mesh, light settings): 3.0 min (bands at 12 k-points) and 4.7 min (bands at 18 k-points) on 16 vCPUs (AMD EPYC).", "BoltzTraP2, band interpolation and Boltzmann transport (8 atoms, 14 bands, 91 irreducible k-points): 10 s on 4 vCPUs (AMD EPYC).", "BoltzTraP2, band interpolation and search for valleys (8 atoms, 14 bands, 91 irreducible k-points): 7 s on 4 vCPUs (AMD EPYC).", "Together these used 2.4 vCPU-hours."]}}